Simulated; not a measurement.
{"step": "chain-C6* → CCCCC* + C*", "abbreviations": {"chain-C6": "a chain of bare carbon atoms, C6"}, "face": "NiSi(111)", "about": "Part of a survey of atoms and small clusters of C, B, Si and P, some with N or O, which a precursor or co-reactant might leave in the thermal atomic layer deposition of NiSi on itself. The slab was cut from the crystal at rev-vdW-DF2's lattice (a = 5.156, b = 3.364, c = 5.600 Å), and is 8.2 Å thick, with its lowest 57% of atoms held and Ni and Si outermost. In rev-vdW-DF2 it had the lowest surface energy, by only 1 to 3%, of 39 endings of 9 low-index faces that aren't polar, each in its smallest cell, at chemical potentials midway between those of the film's equilibria with its two neighbouring solids. In rev-vdW-DF2's tests of this slab with Cl, CO and an adatom, a finer k-mesh than the energies' moved an energy of adsorption by up to 0.01 eV (0.8%), a wider cell (where the site was the same) by 0.009 eV (0.7%), and more held layers by 0.03 eV (2.3%), where the percentages are of those energies' mean size.", "method": "Plane-wave PAW DFT in our DFT code. rev-vdW-DF2 made the structures and vibrations, from starts that learned potentials proposed, and r²SCAN+rVV10, optB88-vdW and RPBE are single points on those structures. optB88-vdW is close kin to rev-vdW-DF2, so their agreement shows little, and RPBE has no dispersion, so it binds large fragments too weakly. A star marks what is adsorbed. Each fragment is alone in its cell on a clean face, where a film that grows is crowded and rough. Energies are electronic, with no zero-point energy unless they say so. The slab is Ni42Si48, with its lowest 51 atoms held, in a cell of 1.16 nm² by 25 Å, with a dipole correction. Its k-mesh is 2×2 shifted for structures and 3×3 shifted for energies, which are extrapolated from a Gaussian smearing of 0.2 eV. Each energy had a search for lower electronic states. rev-vdW-DF2's also tested for a magnet, and the other methods have spin only where it found one. Wavenumbers are with the slab held still, so by the reduced mass the stretch of a bond to one of its atoms is too low, by up to about half where that atom is much the lighter. Reactants and products are each at their lowest found, and apart, from runs that aren't among those timed here. Atoms count as bonded within 1.22 times the sum of their covalent radii plus 0.1 Å, and hollows of different stacking aren't told apart.", "search": "The learned potential PET-MAD began 18 scans and 40 guesses with the bonds half made, and refined the lowest, which it also tried at 24 other places. Another learned potential climbed from 32 copies of the lowest tops. DFT tried 4 of the lowest paths, and a lower one may exist. Moves between sites and conformers are taken to be faster than the step. One calculator jumped between all these structures, which is the likely cause of any warning on its trajectory's energy.", "known_errors": ["Against 15 barriers of small molecules on Ru, Rh, Ir and NiAl, derived from measurements (three are those of functionals that match molecular beams, one of them RPBE), the mean absolute error was 0.41 eV (46% of the mean size) in rev-vdW-DF2, 0.50 (55%) in r²SCAN+rVV10, 0.35 (39%) in optB88-vdW and 0.16 (18%) in RPBE. On average rev-vdW-DF2 put the 7 from the gas 0.56 eV (77%) too low, the 5 splittings on the surface 0.29 eV (31%) too low and the 3 recombinations 0.28 eV (22%) too high. In rev-vdW-DF2, 29 differences between them of over 0.2 eV (0.87 on average) were 58% off, and 86% had the right sign. So rev-vdW-DF2 missed our pass mark (0.2 eV and 25%, with differences under 50% off and 85% right in sign). RPBE met it. Trends between faces are barely tested. No measured case had a halogen, a precursor or a large ligand, or was on Mo or a silicide.", "No measured case had B, Si, P, a bare cluster or a C–C scission, and the error in an energy of formation grows with each atom.", "A random 162 steps were searched again on PET-MAD alone, about three times as hard and from another seed. In rev-vdW-DF2 its top was over 0.1 eV lower (about 14% of a typical barrier) in 24, and that much higher in 11. Only 10 of the lower ones were converged saddles that lead to the products, and those were at most 0.5 eV lower.", "As a test of the program alone, VASP made r²SCAN+rVV10 single points on the same structures for 1099 steps of smaller fragments without spin. Its barriers differed from our DFT code's by a mean 0.004 eV (0.6% of their mean size), and by at most 0.03."], "outcome": "The top is a saddle that was converged on DFT's forces, with a negative curvature along its mode. DFT relaxations from its two sides gave the structures before and after it. Those could stop at 0.05 eV/Å, so either may be a shelf and no true minimum.", "top_above_the_reactants_eV": {"rev-vdW-DF2": 1.87, "r²SCAN+rVV10": 2.27, "optB88-vdW": 1.76, "RPBE": 1.48, "range": "0.79 eV, 43% of their mean size (0.51 eV without RPBE)"}, "reaction_energy_eV": {"rev-vdW-DF2": 0.12, "r²SCAN+rVV10": 0.1, "optB88-vdW": 0.11, "RPBE": -0.11, "range": "0.23 eV, 209% of their mean size (0.02 eV without RPBE)", "signs": "differ, but only by RPBE's"}, "rates": {"about": "By transition-state theory, at kT/h over the highest in free energy of the top and the two sides, with no tunnelling, diffusion or count of equivalent paths. Where two fragments meet, a constant is per site, and is to be multiplied by both coverages. The adsorbate's atoms vibrate harmonically on a rigid slab, with imaginary modes and those under 50 cm⁻¹ raised to that, which understates the entropy of what is loosely bound.", "°C": [200, 300, 400], "forward": {"rev-vdW-DF2_zero_point_change_to_the_top_eV": -0.11, "rev-vdW-DF2_prefactor_over_the_top_at_300_°C_per_s": "1.2e+14", "log10_rate_constant_per_s": {"rev-vdW-DF2": [-4.8, -1.4, 1.0], "r²SCAN+rVV10": [-9.0, -4.9, -1.9], "optB88-vdW": [-3.7, -0.4, 1.8], "RPBE": [-0.7, 2.0, 3.9], "range": [8.3, 6.9, 5.8], "range_without_RPBE": [5.3, 4.5, 3.7]}}, "backward": {"rev-vdW-DF2_zero_point_change_to_the_top_eV": -0.06, "rev-vdW-DF2_prefactor_over_the_top_at_300_°C_per_s": "1.8e+14", "log10_rate_constant_per_s": {"rev-vdW-DF2": [-3.9, -0.6, 1.7], "r²SCAN+rVV10": [-8.4, -4.3, -1.4], "optB88-vdW": [-2.9, 0.2, 2.4], "RPBE": [-2.3, 0.7, 2.9], "range": [6.1, 5.0, 4.3], "range_without_RPBE": [5.5, 4.5, 3.8]}}}, "in_rev-vdW-DF2": {"apart": {"chain-C6*": "C to 1 Ni and 2 Si; C to 1 Ni and 1 Si (×3); C to 2 Ni; C to 2 Ni and 1 Si", "C*": "C to 1 Ni and 3 Si", "CCCCC*": "C to 1 Ni and 2 Si (×3); C to 1 Ni and 1 Si (×2)"}, "along_the_path": {"before": {"eV_against_the_top_on_the_structures_mesh": -1.15, "parting_C1–C2_Å": 1.49, "bonded": "C to 1 Ni and 2 Si (×2); C to 1 Si"}, "top": {"eV_against_the_top_on_the_structures_mesh": 0.0, "parting_C1–C2_Å": 2.47, "bonded": "C to 1 Ni and 2 Si (×2); C to 1 Si"}, "after": {"eV_against_the_top_on_the_structures_mesh": -0.59, "parting_C1–C2_Å": 3.9, "bonded": "C to 1 Ni and 3 Si; C to 1 Si; C to 1 Ni; C to 1 Ni and 2 Si"}}, "at_the_top": {"bonds_to_the_slab_Å": {"C1–Si(s)": [1.8, 1.8], "C1–Ni(s)": [2.05], "C2–Si(s)": [1.83], "C6–Si(s)": [1.94, 1.99], "C6–Ni(s)": [2.11]}, "own_bonds_Å": {"C2–C3": 1.27, "C3–C4": 1.33, "C4–C5": 1.27, "C5–C6": 1.36}, "bader_charge_e": -3.85, "bader_charges_e": {"C1": -1.74, "C2": -0.66, "C3": -0.16, "C4": 0.02, "C5": -0.23, "C6": -1.09}, "work_function_eV": {"clean": 4.92, "with_it": 5.13}, "d_band_centre_of_the_bonded_atoms_when_clean_eV": -2.1, "largest_move_of_a_slab_atom_Å": 0.32, "wavenumbers_cm-1": "190i 135 184 213 239 300 340 378 403 412 460 485 549 846 914 1320 1846 1883", "structure_Å": "C1 0.00 0.00 0.27; C2 0.31 -2.06 1.59; C3 -0.80 -1.97 2.19; C4 -2.06 -1.65 2.45; C5 -3.21 -1.34 1.99; C6 -4.30 -0.95 1.28; Ni(s) 0.55 -0.89 -1.50; Si(s) -1.60 0.02 -0.55; Si(s) 1.58 0.77 -0.12; Si(s) 1.29 -2.44 0.10; Si(s) -5.40 -2.07 0.05; Ni(s) -3.17 -1.66 -0.35; Si(s) -4.04 0.56 0.08"}}, "doubts": ["Some of these results are doubtful; see the notes after them."], "notes_on_the_results": {"doubts": ["chain-C6* moves an atom of the slab by 1.08 Å, so it doesn't simply lie on the face as that was cut.", "C* moves distant atoms of the slab by up to 0.46 Å, so its energy may include a change of the face itself.", "CCCCC* moves distant atoms of the slab by up to 0.54 Å, so its energy may include a change of the face itself."]}, "run_times": ["a search for a fragment's poses with the learned potential PET-MAD (96 atoms): 599 s on 16 vCPUs (Intel Xeon).", "a search for a step's saddles with the learned potential PET-MAD (96 atoms): 1,164 s on 16 vCPUs (Intel Xeon).", "rev-vdW-DF2 search for a saddle and its ends in our DFT code, with the learned potential PET-MAD choosing the steps, 2 runs (96 atoms): 422 to 1,037 s each on 16 vCPUs (AMD EPYC, Intel Xeon).", "rev-vdW-DF2 relaxation of a slab in our DFT code (90 atoms): 40 s on 16 vCPUs (AMD EPYC).", "rev-vdW-DF2 single point on a slab in our DFT code, with a search for lower electronic states, 3 runs (90 to 96 atoms): 27 to 504 s each on 16 vCPUs (AMD EPYC).", "r²SCAN+rVV10 single point on a slab in our DFT code, with a search for lower electronic states, 2 runs (90 to 96 atoms): 126 to 390 s each on 16 vCPUs (AMD EPYC, Intel Xeon).", "optB88-vdW single point on a slab in our DFT code, with a search for lower electronic states, 2 runs (90 to 96 atoms): 44 to 72 s each on 16 vCPUs (AMD EPYC, Intel Xeon).", "RPBE single point on a slab in our DFT code, with a search for lower electronic states, 2 runs (90 to 96 atoms): 29 to 36 s each on 16 vCPUs (AMD EPYC).", "searches for saddles and their ends with a learned potential, and not DFT (96 atoms): 27 s on one shared H100.", "rev-vdW-DF2 force constants of an adsorbate by finite differences in our DFT code (96 atoms): 2,834 s on 16 vCPUs (Intel Xeon)."]}